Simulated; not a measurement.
{"formula": "AuF2", "space_group": "Immm", "property": "magnetic ground state among collinear orders", "method": {"name": "r²SCAN+rVV10", "program": "our DFT code", "known_error": "On insulators without a U in our tests, it told rightly whether a magnet has a net moment or is an antiferromagnet in 124 of 135, missed measured ordered moments by 0.4 μB on average, and gave an order to 9 of 22 that really have none. Its competing phases and elements may have used any of our builds. Put on one zero, their energies agreed within 0.13 meV per atom in nine of ten, but about one magnetic run in fifty ended in another state."}, "notes": ["The moments are spins alone, and a site's is that within a sphere whose radius is about 0.4 of its atom's shortest bond.", "The values with spin–orbit coupling rest on a further run, with no atom moved and the spins started along c. All the others leave it out.", "Without a U, the gap in r²SCAN+rVV10 of a compound with moments on an open d shell can be several times too narrow.", "With spin–orbit coupling a gap in r²SCAN+rVV10 is usually too narrow, so it needn't be nearer the real one than the gap without."], "caution": "Some of these results are doubtful; see the notes after them.", "values": {"magnetic_order": "antiferromagnetic", "kind_of_order_is_decided_in_this_method": true, "net_moment_μB_per_formula_unit": 0.0, "site_moments_μB": {"Au": [0.48, -0.48]}, "with_spin_orbit": {"sizes_of_spin_moments_μB": {"Au": 0.45}}, "without_it_on_the_same_k_points": {"sizes_of_spin_moments_μB": {"Au": 0.48}}, "list_of_orders": [{"order": "the ground state's order (spins opposed in all of the Au–Au pairs at 3.44 Å, none at 4.82 Å and all at 5.61 Å)", "energy_meV_per_magnetic_atom": -73}, {"order": "spins opposed in all of the Au–Au pairs at 3.44 Å, half at 4.82 Å and half at 5.61 Å", "energy_meV_per_magnetic_atom": -72}, {"order": "spins opposed in all of the Au–Au pairs at 3.44 Å, all at 4.82 Å and none at 5.61 Å", "energy_meV_per_magnetic_atom": -72}, {"order": "spins opposed in all of the Au–Au pairs at 3.44 Å, none at 4.82 Å and none at 5.61 Å", "energy_meV_per_magnetic_atom": -72}, {"order": "no moments", "energy_meV_per_magnetic_atom": 0}]}, "structure": {"cell": {"a": 3.409, "b": 4.832, "c": 5.628}, "sites": [["Au", "2a", 0, 0, 0], ["F", "4j", 0.5, 0, 0.2225]], "relaxed_in": "r²SCAN+rVV10", "starting_structure": "a calculated one from the Open Quantum Materials Database"}, "ground_state": {"method": "r²SCAN+rVV10", "program": "our DFT code", "energy_above_hull_meV_per_atom": 119}, "repeats": [{"of": "relaxation and ground state", "report": ["VASP relaxed AuF₂ again in r²SCAN+rVV10, from our DFT code's structure but with its own starting spins, with VASP's own PAW files and energies of the elements. Our DFT code's values are in brackets.", "It has space group Immm, with a = 3.408 Å (3.409 Å), b = 4.841 Å (4.832 Å), c = 5.619 Å (5.628 Å), and no atom shifted by more than 0.008 Å within the cell.", "Formation energy: −0.933 eV per atom (−0.923).", "Volume: 15.45 Å³ per atom (15.45).", "Gap: 1.11 eV (1.06).", "Net moment: 0.00 μB per formula unit (0.00).", "Largest site moment: 0.49 μB (0.48).", "Magnetism: antiferromagnetic, with no net moment. Spins are opposed in all of the Au–Au pairs at 3.41 Å and in half at 4.08 Å. The spins form (111) layers 1.2 Å apart, two up and two down. The moments within atomic spheres, whose radii are about 0.4 of each atom's shortest bond and so grow with it, are Au ±0.49 μB.", "This is the lowest state found from 11 collinear starts. On the structure relaxed from parallel spins, rougher runs with fewer k-points give the states these energies in meV per Au, by the share of Au–Au pairs that are opposed: this order (all at 3.30 Å, all at 4.84 Å and all at 5.71 Å), −44; all at 3.30 Å, none at 4.84 Å and all at 5.71 Å, −41; all at 3.30 Å, half at 4.84 Å and half at 5.71 Å, −36; all at 3.30 Å, all at 4.84 Å and none at 5.71 Å, −35; parallel (0.6 μB on Au), 0. With each relaxed and with the full k-points, this state lies 82 meV per Au below parallel spins. The list leaves out further states, from −35 up."], "run_times": {"this_calculation": ["VASP, r²SCAN+rVV10 single point, 15 runs: from 38 s (3 atoms, 96 k-points, spin-polarised, light settings) to 7.6 min (12 atoms, 64 k-points, spin-polarised, light settings) on 4 vCPUs, summing to 45 min.", "VASP, r²SCAN+rVV10 single point (12 atoms, 64 k-points, spin-polarised, light settings): 3.3 min on 16 vCPUs (AMD EPYC).", "The learned potential PET-OMat, finite-difference Hessian to precondition DFT's relaxation, 9 runs: from 7 s (3 atoms) to 11 s (6 atoms) on 4 vCPUs, summing to 84 s.", "VASP, r²SCAN+rVV10 relaxation, 7 runs (spin-polarised): from 4.8 min (3 atoms, 500 k-points, 6 steps) to 18 min (12 atoms, 144 k-points, 3 steps) on 16 vCPUs, summing to 67 min.", "VASP, r²SCAN+rVV10 relaxation, 2 runs (3 atoms): 3.2 min (500 k-points, 4 steps) and 4.5 min (192 k-points, 7 steps) on 4 vCPUs.", "VASP, r²SCAN+rVV10 single point with band energies (12 atoms, 144 k-points, bands at 200 k-points, spin-polarised): 15 min on 16 vCPUs (AMD EPYC).", "Together these used 26 vCPU-hours."]}}], "notes_on_the_results": {"notes": ["By their coarse meshes of k-points, the list's energies can be several meV off.", "The crystal's relaxation began in space group C2/m with 3 atoms in the primitive cell, and ended within 0.03 Å of the higher symmetry of space group Immm.", "Another structure of this formula, one built by analogy with a form of AgF₂, in space group Cmce, lies 48 meV per atom below the crystal.", "Spins are opposed in all of the Au–Au pairs at 3.41 Å and in half at 4.08 Å. The spins form alternating (101) layers, 2.9 Å apart.", "This is the lowest state found from 14 collinear starts. The list's distances and energies, per Au, are from rougher runs with fewer k-points, on the structure relaxed from parallel spins. With the two compared states relaxed and with the full k-points, this state lies 77 meV per Au below the state without moments. The list leaves out further states, from −1.6 up. In the list, the state at 0 is a metal.", "In its magnetic order, a distortion strains the crystal by up to 0.3%, which is averaged out in the structure that is given."]}}